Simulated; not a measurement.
{"formula": "Sr2MgMoN4", "space_group": "Pmmn", "property": "phonon spectrum", "method": {"name": "harmonic phonons by finite displacements in r²SCAN", "program": "Our DFT code for the forces and phonopy 4.13 for the interpolation, with our own scripts for the force constants and sums", "known_error": "In our tests of r²SCAN, 11 of 136 crystals with a measured structure had an imaginary mode, and in 7 crystals whose lowest mode was at 20i to 73i cm⁻¹, VASP's lay within 9 cm⁻¹ of it."}, "notes": ["The force constants are from frozen waves at 8 distinct wavevectors, on a superlattice that is at least 11 Å across.", "The LO–TO splitting is from Born charges and ε∞ found by perturbation theory in our DFT code with r²SCAN.", "The optical frequencies at Γ are without the shift of the longitudinal modes.", "The zone's boundary is listed only where a wave doubles the cell.", "The dispersion's lines are in the reciprocal axes of the conventional cell, and run from Γ up to the wave that doubles the primitive cell. A point with * is interpolated, which is least sure for the lowest branches, and can make a real mode imaginary. At ζ = 0 the longitudinal modes have their shift for that direction.", "A negative frequency is an imaginary one.", "Wavevectors q are in the reciprocal axes of the conventional cell.", "The remaining notes are on the crystal's structure and ground state.", "The gap in r²SCAN is typically 20 to 30% too narrow, by our tests."], "caution": "Some of these results are doubtful; see the notes after them.", "structure": {"origin_choice": 2, "cell": {"a": 5.918, "b": 7.101, "c": 6.148}, "sites": [["Sr", "4e", 0.25, 0.0017, 0.2366], ["Mg", "2a", 0.25, 0.25, 0.7862], ["Mo", "2b", 0.25, 0.75, 0.798], ["N", "4e", 0.25, 0.5228, 0.6441], ["N", "4f", 0.5048, 0.25, 0.0144]], "relaxed_in": "r²SCAN", "starting_structure": "a calculated one from the Alexandria database"}, "values": {"has_imaginary_modes": true, "most_imaginary_frequency_cm-1": -44, "most_imaginary_at": "q = (0, 0, 1/2)", "highest_frequency_cm-1": 939, "optical_frequencies_at_gamma_cm-1": [29, 57, 81, 88, 110, 126, 132, 141, 158, 164, 165, 167, 172, 180, 193, 204, 212, 234, 243, 243, 290, 313, 331, 339, 341, 344, 351, 362, 389, 395, 404, 421, 427, 451, 455, 457, 474, 684, 735, 757, 757, 767, 785, 916, 925], "highest_longitudinal_frequency_at_gamma_cm-1": 939, "frequencies_at_zone_boundary_cm-1": {"q = (0, 0, 1/2)": [-44, 16, 47, 72, 77, 88, 116, 119, 126, 138, 139, 155, 156, 162, 163, 164, 168, 184, 184, 187, 218, 246, 260, 300, 311, 322, 347, 352, 352, 357, 373, 378, 385, 387, 424, 434, 444, 479, 484, 493, 682, 724, 757, 765, 787, 815, 917, 938], "q = (0, 1/2, 0)": [48, 48, 61, 61, 85, 85, 111, 111, 123, 123, 138, 138, 151, 151, 180, 180, 203, 203, 216, 216, 235, 235, 275, 275, 329, 329, 329, 329, 358, 358, 365, 365, 395, 395, 442, 442, 452, 452, 469, 469, 739, 739, 761, 761, 802, 802, 922, 922], "q = (0, 1/2, 1/2)": [53, 53, 74, 74, 95, 95, 131, 131, 132, 132, 136, 136, 150, 150, 174, 174, 184, 184, 203, 203, 216, 216, 282, 282, 309, 309, 341, 341, 360, 360, 370, 370, 382, 382, 430, 430, 474, 474, 488, 488, 719, 719, 761, 761, 794, 794, 927, 927], "q = (1/2, 0, 1/2)": [79, 79, 93, 93, 101, 101, 112, 112, 124, 124, 144, 144, 162, 162, 173, 173, 204, 204, 206, 206, 260, 260, 278, 278, 293, 293, 339, 339, 352, 352, 380, 380, 396, 396, 409, 409, 466, 466, 466, 466, 700, 700, 763, 763, 841, 841, 911, 911], "q = (1/2, 0, 0)": [83, 83, 84, 84, 93, 93, 117, 117, 129, 129, 152, 152, 153, 153, 174, 174, 205, 205, 217, 217, 258, 258, 279, 279, 307, 307, 344, 344, 348, 348, 387, 387, 399, 399, 431, 431, 437, 437, 463, 463, 707, 707, 741, 741, 856, 856, 912, 912], "q = (1/2, 1/2, 0)": [88, 88, 90, 90, 112, 112, 114, 114, 131, 131, 141, 141, 158, 158, 194, 194, 196, 196, 225, 225, 254, 254, 286, 286, 287, 287, 336, 336, 352, 352, 387, 387, 397, 397, 437, 437, 437, 437, 474, 474, 722, 722, 726, 726, 856, 856, 911, 911], "q = (1/2, 1/2, 1/2)": [94, 94, 106, 106, 114, 114, 134, 134, 135, 135, 136, 136, 148, 148, 167, 167, 197, 197, 219, 219, 255, 255, 277, 277, 302, 302, 335, 335, 344, 344, 381, 381, 386, 386, 412, 412, 464, 464, 472, 472, 732, 732, 741, 741, 842, 842, 911, 911]}, "dispersion_cm-1": {"(ζ, 0, 0)": {"ζ = 0": [0, 0, 0, 57, 80, 81, 88, 110, 126, 132, 141, 158, 164, 165, 167, 180, 193, 204, 208, 212, 234, 243, 243, 290, 313, 331, 339, 344, 351, 360, 389, 394, 395, 404, 421, 427, 451, 455, 457, 474, 684, 735, 757, 757, 785, 859, 916, 925], "ζ = 1/4*": [39, 49, 75, 77, 80, 105, 112, 113, 128, 130, 138, 159, 159, 160, 166, 190, 190, 205, 213, 221, 230, 240, 258, 290, 309, 317, 343, 351, 356, 359, 388, 390, 393, 398, 428, 429, 442, 450, 457, 471, 690, 726, 744, 750, 817, 864, 913, 921], "ζ = 1/2": [83, 83, 84, 84, 93, 93, 117, 117, 129, 129, 152, 152, 153, 153, 174, 174, 205, 205, 217, 217, 258, 258, 279, 279, 307, 307, 344, 344, 348, 348, 387, 387, 399, 399, 431, 431, 437, 437, 463, 463, 707, 707, 741, 741, 856, 856, 912, 912]}, "(0, ζ, 0)": {"ζ = 0": [0, 0, 0, 29, 57, 81, 88, 110, 126, 132, 141, 158, 165, 167, 172, 180, 180, 193, 204, 212, 234, 243, 243, 313, 323, 331, 339, 341, 344, 352, 362, 389, 395, 404, 421, 444, 451, 455, 457, 474, 735, 757, 757, 767, 785, 811, 916, 925], "ζ = 1/6*": [-13, 23, 45, 47, 57, 82, 88, 115, 117, 134, 143, 152, 165, 166, 173, 183, 186, 191, 204, 211, 233, 242, 245, 315, 323, 327, 340, 342, 343, 350, 363, 386, 394, 403, 424, 443, 449, 458, 462, 472, 734, 754, 757, 766, 788, 810, 917, 925], "ζ = 1/4*": [7, 31, 56, 61, 68, 83, 88, 105, 124, 134, 144, 145, 160, 164, 174, 189, 192, 192, 206, 211, 233, 240, 247, 317, 318, 324, 338, 339, 346, 351, 363, 382, 394, 401, 428, 444, 448, 458, 465, 471, 734, 750, 758, 765, 791, 809, 918, 924], "ζ = 1/2": [48, 48, 61, 61, 85, 85, 111, 111, 123, 123, 138, 138, 151, 151, 180, 180, 203, 203, 216, 216, 235, 235, 275, 275, 329, 329, 329, 329, 358, 358, 365, 365, 395, 395, 442, 442, 452, 452, 469, 469, 739, 739, 761, 761, 802, 802, 922, 922]}, "(0, 0, ζ)": {"ζ = 0": [0, 0, 0, 29, 57, 81, 88, 110, 126, 132, 141, 158, 164, 165, 167, 172, 180, 193, 204, 234, 238, 243, 243, 290, 313, 331, 339, 341, 349, 351, 362, 389, 395, 404, 421, 427, 455, 457, 472, 502, 684, 735, 757, 757, 767, 838, 916, 939], "ζ = 1/4*": [-32, 14, 54, 75, 76, 85, 90, 102, 113, 134, 141, 155, 157, 159, 167, 174, 176, 179, 207, 216, 222, 245, 254, 295, 311, 327, 345, 348, 352, 354, 363, 380, 391, 398, 422, 431, 451, 471, 475, 498, 683, 730, 757, 766, 769, 829, 917, 939], "ζ = 1/2": [-44, 16, 47, 72, 77, 88, 116, 119, 126, 138, 139, 155, 156, 162, 163, 164, 168, 184, 184, 187, 218, 246, 260, 300, 311, 322, 347, 352, 352, 357, 373, 378, 385, 387, 424, 434, 444, 479, 484, 493, 682, 724, 757, 765, 787, 815, 917, 938]}}, "density_of_states": {"bin_width_cm-1": 50, "percent_of_modes": [1, 10, 14, 12, 8, 5, 8, 12, 6, 7, 0, 0, 0, 1, 5, 3, 3, 1, 4], "percent_imaginary": 0.1}, "mean_frequency_cm-1": null, "zero_point_energy_meV_per_atom": null, "vibrational_entropy_J_per_K_mol_atoms": null, "isochoric_heat_capacity_J_per_K_mol_atoms": null}, "ground_state": {"method": "r²SCAN", "program": "our DFT code", "energy_above_hull_meV_per_atom": 40, "magnetic_order": "none"}, "notes_on_the_results": {"notes": ["There are imaginary modes at 1 of the 8 wavevectors that were calculated. The lowest calculated mode is 44i cm⁻¹ at q = (0, 0, 1/2). It has 43% of its kinetic energy on Sr, 30% on Mo and 19% on N, and moves the atoms mostly along b. So the crystal would distort at 0 K, unless zero-point motion prevents it. Heat can make such a structure stable, which harmonic phonons can't show.", "The sums over the modes don't count as values, since they need every mode to be real. With every imaginary mode, which is 0.1% of all, taken as a real one of the same size, the sums over the zone give a mean frequency of 343 cm⁻¹, a zero-point energy of 63.7 meV per atom, and at 298 K an entropy of 22.2 and a heat capacity of 19.4 J/(K·mol of atoms). The lowest gap in the spectrum runs from 502 to 682 cm⁻¹.", "The remaining notes are on the crystal's structure and ground state.", "The crystal's relaxation began in space group Pmn2_1 with 16 atoms in the primitive cell, and ended within 0.03 Å of the higher symmetry of space group Pmmn."]}, "run_times": {"this_property": ["Our DFT code, r²SCAN single point (16 atoms, 128 k-points): 29 s on 4 vCPUs (AMD EPYC).", "Our DFT code, r²SCAN single point, 66 runs: from 8 s (16 atoms, 128 k-points) to 46 s (32 atoms, 64 k-points) on 16 vCPUs, summing to 29 min.", "Our DFT code, r²SCAN DFPT permittivity and Born charges with their ground state (16 atoms, 72 k-points, further k-points of its own for the field's response): 25 s on 16 vCPUs (Intel Xeon).", "phonopy, phonon spectrum and thermal properties from given force constants (16 atoms): 5 s on 4 vCPUs (Intel Xeon).", "phonopy, phonon density of states from given force constants (16 atoms): 2 s on 4 vCPUs (Intel Xeon).", "phonopy, phonon dispersion from given force constants (16 atoms): 2 s on 4 vCPUs (Intel Xeon).", "Together these used 8.0 vCPU-hours."]}}